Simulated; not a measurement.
{"property": "XPS core-level shifts at a defect", "host": "zinc-blende GaAs", "formula": "GaAs", "space_group": "F-43m", "defect": "Ge on a site of As", "symbol": "Ge_As(-1)", "charge": -1, "series": ["Core-level shifts of the host's atoms around a guest on a site of As in zinc-blende GaAs"], "method": "Every value is calculated by DFT, and not measured, in the plane-wave PAW program VASP 6.6.1. The cell has 216 sites, on a lattice from r²SCAN in our DFT code, with one mean-value k-point, a cutoff of 410 eV, a finer grid for the density than usual and the PAW files As_GW, Ga_GW and Ge_d_GW. The Ga that gets a hole has Ga_d_GW instead, whose d shell is in the valence, both with the hole and without, but not in the relaxation or the table of atoms. The start is the lowest state of this charge in an earlier search of many sites, shapes and spins, in r²SCAN and HSE06. Its relaxation is in the meta-GGA r²SCAN, as a closed shell. That state's bonds, charges and core levels are used to choose at most three atoms, within 5.5 Å of the defect. On that structure, r²SCAN, the screened hybrid HSE06 and the GGA PBEsol give each one's binding energy as the difference of two total energies (ΔSCF), without and with a whole core hole. Its electron leaves the cell, the valence electrons relax, and the atoms and the other core electrons are held. The hole has no spin, and there is no spin–orbit coupling. Such an energy holds a constant of the PAW file, so only its shift is given, from a reference in the same supercell. Our own code aligns each cell with the perfect one by its far atoms' core levels, and takes out the potential of a charged defect's images, as Kumagai and Oba's point charges (Phys. Rev. B 89, 195205) in the crystal's calculated static permittivity. Bader charges are from critic2, with the smooth valence density summed in the whole density's basins, so they can differ from all-electron ones. The warm-ups start from neutral atoms' density, which in a charged cell draws a harmless warning from VASP's mixer (BRMIX).", "definitions": "A positive shift is to a higher binding energy. It's that between two peaks of one sample, with one Fermi level, in the limit of few defects. A defect that moves the Fermi level also moves all the peaks together, which isn't counted. A charged defect's own potential is counted, with no screening by free carriers or by a nearby defect of the other sign. The initial-state part is from the Kohn–Sham core level in the ground state, and the screening part is the rest, which is negative where the electrons screen the hole better than at the reference. The final state is the one that an SCF with a closed shell reached, and there are no satellites, widths or intensities. Few atoms lie beside a dilute defect, so a shift doesn't show that its peak could be seen. A small v is a vacancy.", "lab_check": "This method missed its lab check, whose mark was a mean miss of 25%. On 36 shifts of a host's atom with one or two known bonds changed, r²SCAN's mean miss was 0.63 eV, or 56% of the measured shifts' mean size (59% in HSE06 and 52% in PBEsol). Of the 34 that were measured at 0.3 eV or more, it gave 33 the right sign and 1 almost no shift, but it gave the smaller shift of Si–H in silicon the wrong sign. All are lines of O, C, Si, Ge or As, so no metal's line was checked, and none was measured at a lone defect in a bulk crystal. They are of the same bond at a surface, at an interface or in a film, where its strain, screening and charge differ. Our shift was too large in 13 of the 14 where our defect was charged (mostly O–H), and too small in 15 of the 22 where it was neutral. On 6 shifts between two forms of a guest, mostly in heavily doped or implanted samples, r²SCAN's mean miss was 2.55 eV (89%), with every sign right. Most of that miss is from two shifts in SiO₂ between forms of opposite charge, which it made about 2.5 times too large.", "known_error": "In our tests in r²SCAN, a cell about twice as large moved 35 shifts at 16 charged defects by a mean 0.02 eV (1.5% of their mean size) and at most 0.08, and 12 shifts at 6 neutral ones by a mean 0.04 eV (6%) and at most 0.15, at a deep defect in silicon. A cutoff of 600 eV with harder PAW files for the light elements moved 20 shifts by a mean 0.01 eV (0.7%). Like atoms' core levels in the perfect cells differ by up to 0.04 eV, and mostly by under 0.01, so a shift of under 0.1 eV means little. Searching 47 defects again, with three times the random moves, found a state that was over 0.1 eV lower at 5 of their 154 stable charges (3%), all in oxides.", "notes": ["Ge's own line isn't given, as this defect is the reference for Ge's other forms in this crystal.", "With one k-point, atoms that should be alike beside a deep defect in silicon can differ in their places and shifts, and the most shifted of them is the one given. This host's narrow gap probably gives it the same error.", "This PAW file for As freezes the shallow 3d shell that holds the hole, which can put its shifts off, above all beside O or F. "], "lines": [{"line": "Ga 2p", "atom": "Ga4", "which": "the Ga whose bonds the defect changes most, or one of several such, which is on or near a site of its own, 2.4 Å from the nearest part of the defect", "neighbours_in_r²SCAN": "1 Ge at 2.40 Å and 3 As at 2.47 Å", "Bader_charge_in_r²SCAN_e": 0.55, "against": "the line of Ga in the perfect crystal", "shift_eV": {"r²SCAN": -0.6, "HSE06": -0.61, "PBEsol": -0.55}, "agreement_between_methods": "The three methods agree on the sign. They span 0.06 eV, or 10% of their mean size.", "parts_in_r²SCAN_eV": {"initial_state": -0.56, "screening": -0.04}, "alignment_and_images_included_in_r²SCAN_eV": -0.18, "reference_sites_in_r²SCAN": [{"neighbours": "4 As at 2.45 Å", "Bader_charge_e": 0.67}]}, {"line": "As 3d", "atom": "As15", "which": "of the As at and around the defect, the one with the largest initial-state shift, which is on or near a site of its own, 4.0 Å from the nearest part of the defect", "neighbours_in_r²SCAN": "4 Ga at 2.44 to 2.47 Å", "Bader_charge_in_r²SCAN_e": -0.67, "against": "the line of As in the perfect crystal", "shift_eV": {"r²SCAN": -0.28, "HSE06": -0.29, "PBEsol": -0.26}, "agreement_between_methods": "The three methods agree on the sign. They span 0.03 eV, or 11% of their mean size.", "parts_in_r²SCAN_eV": {"initial_state": -0.28, "screening": 0.0}, "alignment_and_images_included_in_r²SCAN_eV": -0.17, "reference_sites_in_r²SCAN": [{"neighbours": "4 Ga at 2.45 Å", "Bader_charge_e": -0.67}]}], "structure_in_r²SCAN": {"shape": "One Ge lies on a 4-fold site of As, with 4 Ga at 2.40 Å.", "largest_force_eV_per_Å": 0.02, "triplet_above_the_closed_shell_at_this_structure_and_k_point_eV": 1.5, "nearest_and_most_shifted_atoms": {"columns": "atom, x, y and z (Å from the defect's middle), Bader charge (e), and initial-state shift (eV; As 3d and Ga 2p) from its own site in the perfect crystal, or for one of the defect's own atoms from its reference. The initial-state shifts of Ga are rough here, with the d shell frozen, which has moved them by up to 0.6 eV, or more than their size", "rows": ["Ge1 0.000 0.000 0.000 -0.33 –", "Ga2 -1.384 -1.386 -1.382 +0.55 -0.65", "Ga3 1.387 1.384 -1.382 +0.55 -0.65", "Ga4 -1.381 1.384 1.388 +0.55 -0.65", "Ga5 1.385 -1.386 1.387 +0.55 -0.64", "As6 -2.835 2.836 0.014 -0.67 -0.27", "As7 0.013 2.836 -2.835 -0.67 -0.27", "As8 -2.836 -0.012 -2.835 -0.67 -0.27", "As9 2.837 -2.837 0.012 -0.67 -0.27", "As10 2.838 0.012 -2.836 -0.67 -0.28", "As11 -0.012 -2.837 -2.836 -0.67 -0.28", "As12 2.837 -0.011 2.838 -0.67 -0.27", "As13 0.011 -2.837 2.838 -0.67 -0.27", "As14 -2.838 -2.837 -0.010 -0.67 -0.28", "As15 -2.837 0.012 2.839 -0.67 -0.28", "As16 2.839 2.837 -0.010 -0.67 -0.28"]}, "primitive_cell_Å": ["2.8340 -2.8341 0.0000", "-2.8340 0.0000 -2.8340", "2.8340 2.8341 0.0000"], "supercell_matrix": [[3, 6, 3], [3, 0, 3], [3, 0, -3]], "nearest_image_Å": 17}, "run_times": ["r²SCAN relaxation in VASP, with core levels and a triplet's single point (216 atoms): 1,207 s on 16 vCPUs (AMD EPYC).", "r²SCAN relaxation of the perfect cell in VASP, with core levels (216 atoms): 655 s on 16 vCPUs (AMD EPYC).", "r²SCAN single point in VASP, and its Bader charges in critic2, 2 runs (216 atoms): 976 to 1,148 s each on 16 vCPUs (AMD EPYC).", "r²SCAN single points without a core hole and with each, in VASP, from a semilocal warm-up, 4 runs (216 atoms): 730 to 1,392 s each on 16 vCPUs (AMD EPYC).", "HSE06 single point without a core hole, in VASP, from a semilocal warm-up, 4 runs (216 atoms): 1,531 to 2,564 s each on 16 vCPUs (AMD EPYC).", "HSE06 single point with a core hole, in VASP, from a semilocal warm-up, 4 runs (216 atoms): 1,613 to 2,592 s each on 16 vCPUs (AMD EPYC, Intel Xeon).", "PBEsol single points without a core hole and with each, in VASP, from a semilocal warm-up, 4 runs (216 atoms): 322 to 630 s each on 16 vCPUs (AMD EPYC).", "PBEsol single point without a core hole, in VASP, from a semilocal warm-up (216 atoms): 140 s on 16 vCPUs (Intel Xeon)."]}